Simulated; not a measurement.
{"formula": "Mn2TiGa", "space_group": "Fm-3m", "property": "magnetocrystalline anisotropy and orbital moments", "method": {"name": "r²SCAN with spin–orbit coupling, by second variation with a local stand-in for r²SCAN's exchange–correlation kernel in the spins' response", "program": "dft", "known_error": "We haven't tested its orbital moments against measurements."}, "notes": ["In the calculated order, spins are opposed in all of the Mn–Ti pairs at 2.64 Å and in none of the Mn–Mn pairs at 3.05 Å. The real crystal's pattern can be another.", "Orbital moments are means over a site's atoms, within atomic spheres, in second variation, and positive where parallel to the atom's spin.", "The finest k-mesh has 729 points, with 44 empty bands and a smearing of 0.1 eV.", "The remaining notes are on the crystal's structure and ground state.", "r²SCAN can give a metal moments that are too large, or that the real one lacks, and can choose the wrong order.", "r²SCAN's large moments on Mn made several metals' volumes over 5% too large in our tests."], "structure": {"cell": {"a": 6.108}, "sites": [["Mn", "8c", 0.25, 0.25, 0.25], ["Ti", "4a", 0, 0, 0], ["Ga", "4b", 0.5, 0.5, 0.5]], "relaxed_in": "r²SCAN", "starting_structure": "a calculated one from the Open Quantum Materials Database"}, "values": {"anisotropy_constant_MJ_per_m3": null, "spin_magnetisation_T": 0.97, "orbital_moments_μB": {"spins along a": {"Mn": 0.005, "Ti": -0.014}}}, "ground_state": {"method": "r²SCAN", "program": "dft", "energy_above_hull_meV_per_atom": 15, "magnetic_order": "ferrimagnetic"}, "notes_on_the_results": {"notes": ["Spin–orbit coupling is added to the collinear state by second variation. In r²SCAN the spin moments within atomic spheres are Mn 3.19, Ti −1.23, Ga −0.09 μB.", "The crystal and its order are cubic, so to second order in the coupling no direction is favoured. The fourth-order constant that is left isn't calculated. In a metal it is usually some hundredths of a MJ/m³, but can be much more where an atom has a large orbital moment."]}, "run_times": {"this_property": ["r²SCAN single point with force-theorem magnetic anisotropy (4 atoms, 9×9×9 k-mesh, spin-polarised): 14 s on 4 vCPUs (AMD EPYC)."]}}